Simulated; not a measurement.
{"formula": "Cs2Cd2Se2S", "space_group": "C2/m", "property": "refractive index and optical absorption", "method": {"name": "r²SCAN+rVV10 by independent particles, moved to HSE06's gap, without excitons, local fields, phonons or spin–orbit coupling", "program": "dft", "known_error": "In our tests on 54 crystals with direct gaps over 1.2 eV, it missed the refractive index measured below the gap by 3% on average, while Abbe numbers were about a quarter too high, and absorption near the edge was often only half the measured."}, "notes": ["The onsets share the error of HSE06's gap. In our tests on 150 semiconductors to which it gave 1 to 4 eV, HSE06 missed the measured gap by 0.3 eV on average, and was up to about 1 eV too narrow in ionic ones.", "The remaining notes are on the crystal's structure and ground state.", "The gap in r²SCAN+rVV10 is typically 20 to 30% too narrow, by our tests."], "structure": {"cell": {"a": 14.252, "b": 4.4, "c": 8.711, "beta": 122.62}, "sites": [["Cs", "4i", 0.4371, 0, 0.6627], ["Cd", "4i", 0.1932, 0, 0.0742], ["Se", "4i", 0.1876, 0, 0.7515], ["S", "2a", 0, 0, 0]], "relaxed_in": "r²SCAN+rVV10", "starting_structure": "a calculated one from the Alexandria database"}, "values": {"refractive_index_at_long_wavelengths": 2.19, "electronic_permittivity": 4.81, "refractive_index_at_589_nm": 2.35, "refractive_index_at_589_nm_by_polarisation": {"at 21° from c": 2.28, "at 11° from a": 2.37, "along b": 2.4}, "birefringence_at_long_wavelengths": 0.067, "birefringence_at_589_nm": 0.117, "abbe_number": null, "onset_of_direct_absorption_at_1_per_μm_eV": 2.49, "onset_above_band_gap_eV": 0.12, "onset_of_direct_absorption_at_10_per_μm_eV": 3.22, "direct_absorption_at_589_nm_per_μm": 0, "efficiency_of_an_ideal_solar_cell_0.5_μm_thick_by_direct_absorption_percent": 12.3}, "ground_state": {"method": "r²SCAN+rVV10", "program": "dft", "energy_above_hull_meV_per_atom": 19, "magnetic_order": "none"}, "notes_on_the_results": {"notes": ["Every transition is moved up by 0.55 eV, which makes the least direct gap 2.37 eV, as in HSE06. That is also its band gap.", "The transition across r²SCAN+rVV10's least direct gap, at Γ, is allowed: its Kane energy 2|p|²/m is 1.53 eV, as a mean over polarisations.", "Some polarisation reaches 1 per μm at 2.39 eV, and at 2.67 eV all of them do, a spread of 0.29 eV. The first polarisation lies along b and the last at 59° from c, 90° apart.", "Up to 9 eV, the mean ε₂, smoothed by 0.1 eV, has a peak of 6.9 at 6.0 eV.", "The mean index rises by 0.1796 from 656 to 486 nm, for an Abbe number of 7.5, which doesn't count, since the crystal absorbs at or near those wavelengths.", "Sunlight (AM1.5G) offers 7.9 mA/cm² above the band gap of 2.37 eV, of which a film 500 nm thick on a mirror, with no reflection at its front, absorbs 6.5. With only the radiative loss of a perfect absorber with that gap, a film's efficiency would be 12.3%."]}, "run_times": {"this_property": ["HSE06 single point with band energies (7 atoms, 45 k-points, bands at 5 k-points): 15 s on 16 vCPUs (Intel Xeon).", "r²SCAN+rVV10 single point with independent-particle optics (7 atoms, 80 k-points, 20-point k-mesh for the optics, 89 bands, k·p interpolation between the k-points): 44 s on 4 vCPUs (Intel Xeon).", "r²SCAN+rVV10 single point with independent-particle optics (7 atoms, 80 k-points, 1 k-point for the optics, 15 empty bands): 25 s on 4 vCPUs (Intel Xeon).", "Together these used 8.6 vCPU-minutes."]}}